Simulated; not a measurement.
{"formula": "Y5RuSi2", "space_group": "Pbam", "property": "electric field gradients and quadrupole couplings", "method": {"name": "r²SCAN", "program": "dft", "known_error": "In our tests on 74 crystals, none a known magnet or with a U, 83 quadrupole couplings lay typically 10% from the measured ones, but small ones can be far off, and in four salts with nearly degenerate d orbitals Fe's Mössbauer splittings were mostly 1.6 to 3 times too large."}, "notes": ["The gradients are for atoms at rest. Vzz is the tensor's principal value of largest size. A coupling is the size of eQVzz/h, for the isotope's tabulated quadrupole moment Q (Stone, IAEA, INDC(NDS)-0833, 2021). A site's number counts its element's sites in the structure's order.", "The gradients are those of the magnetic state, whose order, uneven filling of the orbitals or slight distortion can give a site a gradient or an asymmetry that the structure's symmetry forbids. Where it makes a site's atoms differ, the largest is given. An NQR line leaves out the hyperfine field of that order, which would split it."], "caution": "Some of these results are doubtful; see the notes after them.", "values": {"sites": {"Y1": {"Vzz_1e21_V_per_m2": 8.44, "asymmetry": 0.54}, "Y2": {"Vzz_1e21_V_per_m2": 3.87, "asymmetry": 0.94}, "Y3": {"Vzz_1e21_V_per_m2": 4.02, "asymmetry": 0.02}, "Ru": {"Vzz_1e21_V_per_m2": -14.4, "asymmetry": 0.52, "Vzz_axis": "at 81° to its shortest bond (to Y)", "isotope": "101Ru", "quadrupole_coupling_size_MHz": 160, "highest_NQR_line_MHz": 45.8}, "Si": {"Vzz_1e21_V_per_m2": 1.65, "asymmetry": 0.2}}}, "structure": {"cell": {"a": 7.698, "b": 11.704, "c": 4.377}, "sites": [["Y", "2a", 0, 0, 0], ["Y", "4g", 0.1491, 0.2953, 0], ["Y", "4h", 0.1906, 0.576, 0.5], ["Ru", "2c", 0, 0.5, 0], ["Si", "4h", 0.0661, 0.8301, 0.5]], "relaxed_in": "r²SCAN", "starting_structure": "a guess, made by putting other elements into a known structure and scaling its cell"}, "ground_state": {"method": "r²SCAN", "program": "dft", "energy_above_hull_meV_per_atom": 32, "magnetic_order": "ferromagnetic", "kind_of_order_is_decided_in_this_method": false}, "notes_on_the_results": {"notes": ["By Löwdin's projections, Ru's d orbitals hold 7.63 electrons, and dxy + dx²−y² − (dxz + dyz)/2 − dz² is +0.04, with z along the axis of Vzz. These counts move charge from anions to cations, so they compare only between sites with like neighbours, and to about 0.03 electron. A positive imbalance makes Vzz more positive, but uneven p orbitals, which aren't counted, often outweigh it.", "At Y1, Y2, Y3 and Si, a coarser mesh of k-points may change the gradient by up to a quarter, or by 0.04 × 10²¹ V/m² where it is small.", "Where the asymmetry is near 1, Vzz's sign and axis say little.", "The remaining notes are on the crystal's structure and ground state.", "The magnetic order is undecided, since no order with opposed spins was tried. DFT often gives a metal weak moments that the real one lacks, so this one's may not be real."]}, "run_times": {"this_property": ["r²SCAN single point with electric field gradients, 2 runs (16 atoms, spin-polarised): 29 s (240 k-points) and 2.8 min (480 k-points) on 16 vCPUs.", "r²SCAN single point (16 atoms, 240 k-points, spin-polarised): 89 s on 16 vCPUs (Intel Xeon).", "Together these used 77 vCPU-minutes."]}}